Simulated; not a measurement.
{"formula": "Sc4AuC2As", "space_group": "P-6m2", "property": "orbital make-up of the electronic states", "method": {"name": "r²SCAN, with Löwdin's projections of the states", "program": "our DFT code", "known_error": "In our tests on 61 crystals, our DFT code and VASP agreed within 0.05 eV on a centre and 1 point on a share nine times in ten, but another choice of orbitals often changes a share by 10 to 60% of itself, and typically moves a centre by 0.1 eV, or by 0.3 for an early metal's d and 0.7 for a metal's p."}, "notes": ["Our DFT code projects the states on free atoms' orbitals, made orthogonal by Löwdin's method, and our own script averages over energy, so counts and shares are approximate.", "A shell's centre is the mean energy of the middle 80% of its filled states, over all its element's atoms, and its marks are the means around their 10% and 90% points. Its count includes its share of the bonds, so a formally empty shell has one too.", "Energies are from the Fermi level, and states are counted down to −12 eV, or −17 for Sc 3d, C 2p, As 4s and As 4p. A shell may have gaps between its marks, so its centre is a mean and needn't be a level. Weight in a distant band can pull a mark far out, and the centre too.", "Densities of states are of both spins, and are converged to about 5%, except beside narrow peaks and in dips. Those at the Fermi level are averaged over about 0.1 eV, so beside a steep edge they take in its tail.", "The rest of the states lies in shells that aren't named, such as most elements' outer s, or in no orbital, as between the atoms. Most metals' empty p shells aren't projected on, so their neighbours' counts and shares take in part of that weight.", "The d shell of Sc is wide enough to take in part of the neighbours' states, so its weight in the filled states and at the Fermi level can be too high.", "These states are calculated without spin–orbit coupling, which would split Au 5d."], "caution": "The crystal's structure or ground state is in some doubt; see the notes after the results.", "structure": {"cell": {"a": 3.432, "c": 12.994}, "sites": [["Sc", "2g", 0, 0, 0.352], ["Sc", "2h", "1/3", "2/3", 0.1653], ["Au", "1a", 0, 0, 0], ["C", "2i", "2/3", "1/3", 0.252], ["As", "1d", "1/3", "2/3", 0.5]], "relaxed_in": "r²SCAN", "starting_structure": "a calculated one from the Open Quantum Materials Database"}, "values": {"filled_shells": {"Sc 3d": {"electrons_per_atom": 1.7, "centre_eV": null, "lower_mark_eV": null, "upper_mark_eV": -1.0}, "Au 5d": {"electrons_per_atom": 9.7, "centre_eV": -5.07, "lower_mark_eV": -5.6, "upper_mark_eV": -3.9}, "C 2p": {"electrons_per_atom": 3.5, "centre_eV": -2.16, "lower_mark_eV": -3.5, "upper_mark_eV": -1.5}, "As 4s": {"electrons_per_atom": 1.6, "centre_eV": -10.69, "lower_mark_eV": -11.8, "upper_mark_eV": -8.6}, "As 4p": {"electrons_per_atom": 3.9, "centre_eV": -2.64, "lower_mark_eV": -4.4, "upper_mark_eV": -0.7}}, "states_at_the_fermi_level_per_eV_per_atom": 0.56, "mean_states_per_eV_per_atom_in_ranges_from_the_fermi_level": {"−1.5 to 0 eV": 0.21, "−0.3 to 0 eV": 0.31, "0 to 0.3 eV": 0.63, "0 to 1.5 eV": 0.55}, "shares_at_the_fermi_level_percent": {"Sc 3d": 62, "As 4p": 14, "C 2p": 4, "Au 5d": 1, "the rest": 19}, "states_at_the_fermi_level_per_eV_per_atom_of_its_element": {"Sc 3d": 0.69, "Au 5d": 0.034, "C 2p": 0.086, "As 4s": 0.004, "As 4p": 0.64}}, "ground_state": {"method": "r²SCAN", "program": "our DFT code", "energy_above_hull_meV_per_atom": 83, "magnetic_order": "ferromagnetic", "kind_of_order_is_decided_in_this_method": false}, "notes_on_the_results": {"notes": ["Part of Sc 3d lies far down, among the s bands, which pull its lower mark down to −7.9 eV, and can pull its centre too, which comes out at −2.66 eV, so neither is given as a value.", "Within 1.5 eV of the Fermi level the density of states, per eV and atom and averaged over about 0.1 eV, is highest (0.82) at the lower end of that range. Within 1.5 eV of the Fermi level it is lowest (0.100) at −1.00 eV.", "The remaining notes are on the crystal's structure and ground state.", "DFT often gives a metal weak moments that the real one lacks, so this one's may not be real."]}, "run_times": {"this_property": ["Our DFT code, r²SCAN single point with density of states (8 atoms, 432 k-points, 2,420-point k-mesh for the density of states, spin-polarised): 38 s on 16 vCPUs (AMD EPYC)."]}}